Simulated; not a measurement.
{"formula": "Ba2PtAgZn", "space_group": "P2_1/m", "property": "relaxed structure and formation energy", "method": {"name": "r²SCAN", "program": "our DFT code", "known_error": "On alloys and other crystals with few anions or none in our tests, it missed measured formation enthalpies by 0.05 eV per atom and volumes by 1.5% on average. Its competing phases and elements may have used any of our builds. Put on one zero, their energies agreed within 0.13 meV per atom in nine of ten, but about one magnetic run in fifty ended in another state."}, "notes": ["A learned potential took the relaxation's first steps, and DFT finished it. No distortion of lower symmetry was looked for, except any that an order of spins or orbitals brings, so the crystal may be unstable against one.", "The values with spin–orbit coupling rest on a further run, with no atom moved. All the others leave it out. In our tests on six compounds, our DFT code and VASP differed by 0.01 eV per atom on average in the coupling's effect on the formation energy.", "The hull is built from a list of measured and predicted phases of these elements, in the same method. Most of those were relaxed by a learned potential and then loosely by DFT, which in a few left the potential's cell as it was.", "In our tests the cohesive energies of 22 transition metals missed by 0.4 eV per atom on average, and a compound carries its elements' errors in proportion.", "The states at the Fermi level are averaged over about 0.1 eV.", "A label such as Ba1 counts that element's sites, in the structure's order.", "The formation energy is relative to bcc Ba, fcc Pt, fcc Ag and hcp Zn.", "Our list of phases has no other structure of this formula, so none was compared."], "values": {"formation_energy_eV_per_atom": -0.492, "energy_above_hull_meV_per_atom": 63, "cohesive_energy_eV_per_atom": 3.31, "band_gap_eV": 0.0, "states_at_fermi_level_per_eV_per_atom": 0.63, "unenhanced_sommerfeld_coefficient_mJ_per_K2_per_mol_of_atoms": 1.49, "density_g_per_cm3": 7.01, "volume_Å3_per_atom": 30.47, "magnetic_order": "none", "formation_energy_with_spin_orbit_eV_per_atom": -0.47, "band_gap_with_spin_orbit_eV": 0.0, "states_at_fermi_level_with_spin_orbit_per_eV_per_atom": 0.64, "dimensions_of_bonding": 3, "is_polar": false, "nearest_neighbours_Å": {"Pt–Zn": 2.55, "Ag–Zn": 2.66, "Ba–Pt": 3.2}, "neighbours": {"Ba1": "3 Pt (2 at 3.20 and 1 at 3.33 Å), 3 Ag (1 at 3.48 and 2 at 3.82 Å) and 3 Zn (2 at 3.63 and 1 at 3.72 Å)", "Ba2": "3 Pt (2 at 3.20 and 1 at 3.41 Å), 3 Zn (2 at 3.40 and 1 at 3.60 Å) and 3 Ag (2 at 3.44 and 1 at 3.61 Å)", "Pt": "1 Zn at 2.55 Å, 2 Pt at 2.98 Å and 6 Ba (4 at 3.20, 1 at 3.33 and 1 at 3.41 Å)", "Ag": "3 Zn (2 at 2.66 and 1 at 2.93 Å) and 6 Ba at 3.44 to 3.82 Å", "Zn": "1 Pt at 2.55 Å, 3 Ag (2 at 2.66 and 1 at 2.93 Å) and 6 Ba at 3.40 to 3.72 Å"}, "shortest_distances_of_other_pairs_Å": {"Zn–Zn": 3.92, "Ag–Ag": 3.99}, "lowest_mixture_of_other_formulas": [{"formula": "Ba2PtZn", "space_group": "R3m", "share_of_atoms": 0.4, "formation_energy_eV_per_atom": -0.618, "structure_is_from": "Alexandria"}, {"formula": "BaAg2", "space_group": "P6/mmm", "share_of_atoms": 0.3, "formation_energy_eV_per_atom": -0.291, "structure_is_from": "the Materials Project"}, {"formula": "BaPtZn", "space_group": "P6_3/mmc", "share_of_atoms": 0.3, "formation_energy_eV_per_atom": -0.738, "structure_is_from": "OQMD"}], "energy_above_that_mixture_meV_per_atom": 63}, "structure": {"cell": {"a": 8.25, "b": 4.671, "c": 8.606, "beta": 113.26}, "sites": [["Ba", "2e", 0.074, 0.25, 0.2258], ["Ba", "2e", 0.6444, 0.25, 0.3364], ["Pt", "2e", 0.0749, 0.25, 0.6134], ["Ag", "2e", 0.6462, 0.25, 0.9181], ["Zn", "2e", 0.2924, 0.25, 0.9215]], "relaxed_in": "r²SCAN", "before_relaxation": {"source": "a calculated one from the Alexandria database", "space_group": "P2_1/m", "cell": {"a": 8.254, "b": 4.763, "c": 8.572, "beta": 112.6}, "sites": [["Ba", "2e", 0.073, 0.25, 0.2226], ["Ba", "2e", 0.6418, 0.25, 0.3397], ["Pt", "2e", 0.0716, 0.25, 0.6077], ["Ag", "2e", 0.6481, 0.25, 0.9146], ["Zn", "2e", 0.2925, 0.25, 0.9186]]}}, "notes_on_the_results": {"notes": ["The BaAg₂ in the mixture lies 7 meV per atom below a measured form, which is in space group Imma (COD 2009180).", "No lower state came from starting with parallel spins."]}, "run_times": {"relaxation_and_ground_state": ["The learned potential PET-MAD, first guess at the structure, which DFT may not use (10 atoms): 8 s on 4 vCPUs (Intel Xeon).", "Our DFT code, r²SCAN single point, 2 runs (10 atoms): 15 s (120 k-points, light settings) and 39 s (32 k-points, spin-polarised) on 4 vCPUs (AMD EPYC).", "Our DFT code, r²SCAN single point, 3 runs (10 atoms): from 10 s (120 k-points, spin-polarised, light settings) to 16 s (324 k-points) on 16 vCPUs (AMD EPYC), summing to 37 s.", "Our DFT code, r²SCAN relaxation (10 atoms, 120 k-points, 6 steps): 19 s on 16 vCPUs (AMD EPYC).", "Our DFT code, r²SCAN single point with band energies (10 atoms, 144 k-points, bands at 236 k-points): 17 s on 16 vCPUs (AMD EPYC).", "Our DFT code, r²SCAN single point with density of states (10 atoms, 60 k-points, 480-point k-mesh for the density of states): 17 s on 16 vCPUs (AMD EPYC).", "Our DFT code, r²SCAN+SOC single point with density of states (10 atoms, 60 k-points, 480-point k-mesh for the density of states): 44 s on 16 vCPUs (AMD EPYC).", "Together these used 40 vCPU-minutes."]}}